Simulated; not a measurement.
{"formula": "Sc5ZrP6", "space_group": "C2/m", "property": "plasma frequency and Fermi velocity", "method": {"name": "r²SCAN", "program": "The DFT code and BoltzTraP2 26.3.1", "known_error": "In our tests on 28 metals, its plasma frequencies missed the measured ones by 13% in the median and were mostly too high, most of all in the magnets Fe and FeSn, at 1.7 and 2.6 times the measured."}, "notes": ["BoltzTraP2 interpolated the bands from 282 irreducible k-points. The sums over the Fermi surface are at 300 K, without spin–orbit coupling. The plasma frequency is Drude's, unscreened. All electrons are taken to have one mean free path λ, which isn't calculated. Correlations that make electrons heavier are left out."], "values": {"plasma_frequency_eV": 3.63, "rms_fermi_velocity_1e5_m_per_s": 7.37, "resistivity_times_mean_free_path_1e-16_ohm_m2": 28.1, "lowest_plasma_frequency_eV": 3.55, "highest_plasma_frequency_eV": 3.74, "resistivity_times_mean_free_path_along_best_axis_1e-16_ohm_m2": 26.2, "resistivity_times_mean_free_path_along_worst_axis_1e-16_ohm_m2": 29.5}, "structure": {"cell": {"a": 6.501, "b": 11.257, "c": 6.502, "beta": 109.44}, "sites": [["Sc", "2a", 0, 0, 0], ["Sc", "4g", 0, 0.3332, 0], ["Sc", "4h", 0, 0.1667, 0.5], ["Zr", "2d", 0, 0.5, 0.5], ["P", "4i", 0.2504, 0, 0.7497], ["P", "8j", 0.2502, 0.1665, 0.25]], "relaxed_in": "r²SCAN", "starting_structure": "a calculated one from the Alexandria database"}, "ground_state": {"method": "r²SCAN", "program": "dft", "energy_above_hull_meV_per_atom": 0, "magnetic_order": "none"}, "notes_on_the_results": {"notes": ["The plasma frequency is 3.74 eV at 4° from the normal to the bc plane, 3.60 at 4° from c and 3.55 along b, with a root mean square of 3.63. On their own k-mesh, these sums have 0.17 states per eV and atom at the Fermi level.", "The resistivity times λ is 26.2 × 10⁻¹⁶ Ω m² normal to the bc plane, 28.8 along c and 29.5 along b, with a harmonic mean of 28.1."]}, "run_times": {"this_property": ["r²SCAN single point with band energies, 3 runs (12 atoms, 6×6×6 k-mesh): from 12 s (bands at 282 k-points) to 19 s (bands at 320 k-points) on 16 vCPUs (AMD EPYC), summing to 44 s.", "BoltzTraP2, band interpolation and Boltzmann transport, 2 runs (12 atoms, 6 bands): 5 s (94 irreducible k-points) and 6 s (282 irreducible k-points) on 4 vCPUs (AMD EPYC).", "Together these used 12 vCPU-minutes."]}}